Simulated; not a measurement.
{"material": "amorphous SiO₂/largely crystalline HfO₂ with an oxide layer of 75% Pr and 25% Sc", "family": "dipole layers between amorphous silica and largely crystalline hafnia", "design": {"dopant": "Pr", "codopant": "Sc", "share": 25}, "added_cations_1e14_per_cm2": {"Pr": 5.44, "Sc": 1.81}, "method": "Learned potentials made this structure. NEP89 quenched the two films, and PET-MAD relaxed them, and then, with every mass set to 25 u, melted the middle of the stack at 5000 K, held it at 3200 K for 4.5 ps, cooled it to 1400 K in 9 ps and then to 100 K, and relaxed it. r²SCAN in our DFT code at 500 eV (PAW, Γ point, dipole correction) then relaxed it for up to 12 steps, towards 0.12 eV/Å. Atoms tagged 0 stayed where the potentials put them, and those tagged 2 moved as one body. The undoped stacks' and crystalline oxides' values were calculated beforehand in our DFT code, with the same PAW files. A threshold shift is the vacuum step of a blank, which is the same stack with a layer of HfO₂, less this stack's. The learned potential is poor for open 4f shells, so it melted La in place of Pr, and only the DFT relaxation tells the two apart. There Pr is trivalent, with its 4f electrons held in the core, so their levels are left out of the gap.", "check_against_measurements": "This method missed its check: for six elements, differences between mean shifts were 0.32 V off, where 0.25 was allowed and predicting no change gives 0.44. That supports a large change's direction, and not its size. The other quantities are unchecked. No measured shift was compared for Pr. Measured with Sc alone, in other stacks: −0.05 V for a whole film of its oxide, with fixed charge taken out (Adachi et al., ECS Transactions 11(4), 157, 2007).", "limits": "There is no silicon channel, gate metal or fixed charge, and the layer was put at the interface by hand. The potentials have no explicit long-range electrostatics. PET-MAD's energies favour large dipoles more than r²SCAN's do, so it probably exaggerates differences between layers. The slab's free faces can set its gap. The melt's height is fixed by an assumed volume for each oxide, which the added thickness mostly repeats.", "note": "This is one small glass. Its step scatters from glass to glass by 0.6 to 1.2 V, depending on the layer, so only the mean of many is a prediction. A state's shares are as our DFT code divides it among the atoms, and another division would give other shares.", "caution": "Some of these results are doubtful; see the notes after them.", "zero_of_the_shifts": "The blank only adds HfO₂ to HfO₂, which should shift nothing, yet its vacuum step lies 0.26 ± 0.05 V from that of the stack with no layer, for an unknown cause. So the zero of these shifts is unsure by about that much, and those from the blank were mostly more negative than the measured ones.", "threshold_shift_of_all_cells_V": {"mean": -0.651, "standard_error": 0.072, "cells": 128, "mean_from_the_stack_with_no_layer": -0.387}, "r2SCAN": {"vacuum_step_hafnia_less_silica_eV": -0.143, "slab_gap_eV": 3.789, "highest_filled_state_shares": {"O": 0.95, "Si": 0.0, "Hf": 0.04, "Pr": 0.01, "Sc": 0.01}, "lowest_empty_state_shares": {"O": 0.61, "Si": 0.34, "Hf": 0.0, "Pr": 0.04, "Sc": 0.0}, "threshold_shift_V": -0.822, "largest_force_left_eV_per_angstrom": 0.118, "dopants": {"Pr": {"effective_coordination_number": 4.86, "oxygen_bond_angstrom": 2.385, "share_of_its_oxygens_on_Si": 0.3, "share_of_its_oxygens_on_Hf": 0.61}, "Sc": {"effective_coordination_number": 4.92, "oxygen_bond_angstrom": 2.089, "share_of_its_oxygens_on_Si": 0.1, "share_of_its_oxygens_on_Hf": 0.8}}, "Si_O_Si_bridges": 45, "oxygens_on_one_Si": 6, "O_O_bonds": 0}, "HSE06_on_that_structure": {"vacuum_step_hafnia_less_silica_eV": -0.23, "slab_gap_eV": 4.722}, "structure_from_the_learned_potentials": {"cell_angstrom": [10.5, 10.5, 29.0], "elements": "O Si Si Si O O O Si O O O O O O O Si O O Si Si O O Si O O Si O O Si O Si O Si O Si O O O Si O O O O O Si Si O O O Si O O O O Si O O Si O O O O O Si O Si O Si Si Si O O O O Hf O O O Hf Hf O Hf O Hf Hf O O Hf O O O O Hf O O O O Hf Hf O O O Hf O O Hf O O O O Hf O Hf Hf O O Hf Hf Hf O O O O O O O O O Hf O O Hf Hf Hf Hf O O O O Hf O O O O Pr O O O Pr O Pr O O Pr Sc O Sc O Pr O O O Pr O", "tags": "00010101100101010011101101110001011110000001000010010101011110101100010112121211111222221212111212222222112122211212121121221211112122121122211111111111111111111111", "positions_angstrom": [[7.743, 0.365, 5.46], [9.655, 6.299, 8.079], [7.18, 1.645, 6.335], [8.075, 5.385, 10.294], [1.966, 5.513, 5.662], [2.75, 3.972, 9.566], [10.245, 7.582, 7.294], [1.837, 9.013, 10.192], [2.011, 1.88, 10.896], [6.762, 8.245, 5.266], [7.498, 1.3, 7.913], [0.758, 10.164, 10.55], [8.402, 5.485, 7.428], [5.548, 0.435, 11.796], [0.429, 5.288, 8.0], [9.033, 9.706, 13.426], [3.124, 0.401, 6.686], [3.268, 7.054, 7.424], [0.648, 7.497, 12.376], [2.691, 3.356, 11.066], [6.946, 6.145, 11.242], [9.973, 4.476, 5.708], [5.569, 6.96, 10.926], [5.776, 2.968, 15.239], [5.882, 6.712, 7.253], [0.025, 4.594, 12.111], [6.0, 8.497, 10.699], [7.351, 10.461, 10.011], [1.796, 0.036, 7.556], [5.55, 1.588, 6.136], [4.544, 6.226, 8.011], [1.0, 7.689, 10.757], [3.195, 3.532, 8.103], [8.95, 6.569, 9.512], [9.253, 2.002, 12.156], [7.7, 2.272, 12.096], [7.233, 4.232, 9.584], [1.057, 1.199, 8.451], [6.973, 10.341, 8.462], [4.412, 6.795, 5.126], [4.245, 4.676, 7.629], [9.366, 8.758, 5.274], [4.045, 2.17, 8.211], [10.246, 3.268, 17.702], [7.913, 9.271, 5.855], [8.308, 4.665, 6.031], [7.144, 5.593, 5.227], [2.264, 9.379, 8.602], [10.102, 3.226, 12.952], [2.872, 6.86, 5.847], [5.365, 10.351, 8.104], [4.785, 6.43, 9.598], [7.734, 9.245, 7.503], [3.143, 9.038, 11.169], [6.051, 6.814, 5.641], [9.907, 1.861, 10.64], [7.751, 3.126, 6.005], [6.609, 9.833, 11.359], [9.692, 0.683, 13.053], [2.085, 7.598, 13.134], [0.013, 6.06, 12.789], [1.903, 3.441, 7.091], [9.316, 4.64, 11.06], [0.908, 4.65, 6.568], [1.583, 4.321, 11.776], [3.499, 8.226, 12.576], [0.64, 10.018, 6.585], [0.274, 8.526, 6.094], [4.538, 0.976, 7.254], [0.784, 1.206, 10.087], [1.712, 7.989, 5.456], [9.888, 7.194, 16.864], [1.807, 6.173, 17.657], [2.21, 5.864, 22.053], [10.285, 2.7, 19.606], [10.183, 2.368, 21.846], [8.599, 4.982, 16.028], [2.211, 9.364, 22.056], [3.337, 2.199, 19.752], [2.196, 5.666, 19.527], [8.838, 1.965, 15.441], [1.546, 0.218, 18.265], [10.37, 5.696, 19.029], [3.677, 9.363, 23.453], [6.341, 0.62, 22.351], [7.456, 2.371, 22.054], [4.929, 5.869, 21.869], [6.341, 7.618, 22.351], [10.243, 9.761, 18.702], [4.972, 0.617, 23.826], [3.74, 4.304, 19.02], [7.787, 4.12, 23.87], [8.371, 9.764, 19.759], [9.126, 7.85, 19.879], [0.471, 0.56, 16.578], [7.454, 9.37, 22.056], [1.439, 7.497, 20.23], [3.677, 2.362, 23.453], [8.934, 2.368, 23.434], [10.226, 7.618, 23.801], [7.785, 0.621, 23.869], [10.182, 5.867, 21.846], [3.676, 5.863, 23.451], [4.928, 9.368, 21.87], [3.396, 0.094, 19.631], [0.352, 7.824, 18.532], [2.529, 7.612, 23.869], [7.383, 1.609, 17.502], [2.529, 4.113, 23.869], [4.972, 7.614, 23.826], [1.097, 0.613, 22.334], [7.689, 9.52, 17.878], [7.463, 3.252, 16.195], [1.097, 4.113, 22.331], [1.137, 1.141, 20.076], [2.528, 0.613, 23.874], [0.013, 5.118, 16.913], [8.934, 5.867, 23.433], [4.34, 8.723, 19.928], [5.09, 10.306, 16.026], [10.227, 4.115, 23.802], [4.511, 6.989, 12.163], [10.224, 0.618, 23.802], [4.972, 4.117, 23.827], [6.129, 7.722, 20.301], [4.93, 2.37, 21.87], [8.869, 1.262, 19.594], [3.852, 6.835, 19.473], [5.505, 5.639, 18.907], [5.003, 8.894, 18.128], [2.211, 2.362, 22.055], [8.674, 5.879, 20.087], [1.096, 7.614, 22.331], [8.932, 9.368, 23.434], [7.008, 2.513, 19.4], [7.456, 5.868, 22.054], [7.47, 6.208, 18.564], [6.212, 4.218, 20.303], [7.787, 7.618, 23.868], [6.341, 4.119, 22.352], [10.182, 9.368, 21.846], [5.056, 1.95, 18.773], [5.213, 6.324, 16.947], [1.424, 3.883, 20.253], [6.095, 2.544, 10.522], [10.119, 8.589, 12.968], [1.381, 4.349, 15.717], [7.698, 9.519, 12.509], [0.735, 2.268, 15.049], [4.072, 9.075, 13.804], [4.827, 0.984, 14.067], [6.416, 3.935, 17.828], [4.145, 3.19, 11.693], [3.825, 3.579, 16.536], [8.946, 0.34, 16.602], [8.648, 9.55, 14.994], [5.816, 0.198, 17.791], [8.665, 3.835, 19.995], [3.794, 8.19, 16.301], [2.465, 2.072, 17.971], [6.593, 0.44, 20.162], [2.072, 8.864, 17.763], [7.667, 7.244, 16.557], [3.058, 2.051, 15.009]]}, "structure_after_r2SCAN": {"cell_angstrom": [10.5, 10.5, 29.0], "elements": "O Si Si Si O O O Si O O O O O O O Si O O Si Si O O Si O O Si O O Si O Si O Si O Si O O O Si O O O O O Si Si O O O Si O O O O Si O O Si O O O O O Si O Si O Si Si Si O O O O Hf O O O Hf Hf O Hf O Hf Hf O O Hf O O O O Hf O O O O Hf Hf O O O Hf O O Hf O O O O Hf O Hf Hf O O Hf Hf Hf O O O O O O O O O Hf O O Hf Hf Hf Hf O O O O Hf O O O O Pr O O O Pr O Pr O O Pr Sc O Sc O Pr O O O Pr O", "tags": "00010101100101010011101101110001011110000001000010010101011110101100010112121211111222221212111212222222112122211212121121221211112122121122211111111111111111111111", "positions_angstrom": [[7.743, 0.365, 5.46], [9.655, 6.299, 8.079], [7.18, 1.645, 6.335], [8.087, 5.421, 10.272], [1.966, 5.513, 5.662], [2.725, 3.982, 9.545], [10.245, 7.582, 7.294], [1.84, 9.02, 10.176], [2.012, 1.902, 10.895], [6.762, 8.245, 5.266], [7.498, 1.3, 7.913], [0.783, 10.182, 10.556], [8.402, 5.485, 7.428], [5.569, 0.455, 11.713], [0.429, 5.288, 8.0], [9.057, 9.743, 13.299], [3.124, 0.401, 6.686], [3.268, 7.054, 7.424], [0.682, 7.52, 12.335], [2.707, 3.373, 11.051], [6.982, 6.187, 11.242], [9.973, 4.476, 5.708], [5.595, 6.966, 10.897], [5.714, 3.176, 14.836], [5.882, 6.712, 7.253], [0.063, 4.641, 12.041], [5.986, 8.508, 10.626], [7.385, 10.47, 9.989], [1.796, 0.036, 7.556], [5.55, 1.588, 6.136], [4.544, 6.226, 8.011], [1.019, 7.687, 10.711], [3.195, 3.532, 8.103], [8.932, 6.626, 9.484], [9.25, 2.049, 12.061], [7.704, 2.345, 12.012], [7.225, 4.294, 9.554], [1.057, 1.199, 8.451], [6.973, 10.341, 8.462], [4.412, 6.795, 5.126], [4.245, 4.676, 7.629], [9.366, 8.758, 5.274], [4.045, 2.17, 8.211], [10.38, 3.462, 17.216], [7.913, 9.271, 5.855], [8.308, 4.665, 6.031], [7.144, 5.593, 5.227], [2.264, 9.379, 8.602], [10.113, 3.263, 12.832], [2.872, 6.86, 5.847], [5.365, 10.351, 8.104], [4.799, 6.414, 9.589], [7.734, 9.245, 7.503], [3.173, 9.035, 11.104], [6.051, 6.814, 5.641], [9.904, 1.902, 10.546], [7.751, 3.126, 6.005], [6.611, 9.83, 11.309], [9.683, 0.704, 12.888], [2.126, 7.623, 13.082], [0.02, 6.097, 12.736], [1.903, 3.441, 7.091], [9.375, 4.691, 10.962], [0.908, 4.65, 6.568], [1.632, 4.375, 11.752], [3.535, 8.232, 12.5], [0.64, 10.018, 6.585], [0.274, 8.526, 6.094], [4.538, 0.976, 7.254], [0.792, 1.22, 10.081], [1.712, 7.989, 5.456], [9.956, 7.412, 16.449], [1.932, 6.354, 17.229], [2.383, 6.069, 21.62], [10.455, 2.867, 19.121], [10.356, 2.573, 21.413], [8.625, 5.138, 15.607], [2.384, 9.569, 21.623], [3.407, 2.486, 19.29], [2.321, 5.878, 19.088], [8.803, 2.102, 15.102], [1.732, 0.35, 17.835], [10.454, 5.888, 18.573], [3.85, 9.568, 23.02], [6.514, 0.825, 21.918], [7.63, 2.576, 21.621], [5.102, 6.074, 21.436], [6.514, 7.823, 21.919], [10.479, 9.924, 18.477], [5.145, 0.822, 23.393], [3.841, 4.467, 18.55], [7.96, 4.325, 23.437], [8.541, 9.908, 19.402], [9.246, 7.985, 19.494], [0.488, 0.711, 16.298], [7.627, 9.574, 21.623], [1.594, 7.678, 19.792], [3.85, 2.567, 23.02], [9.107, 2.573, 23.001], [10.399, 7.823, 23.368], [7.958, 0.826, 23.436], [10.355, 6.072, 21.413], [3.849, 6.068, 23.018], [5.102, 9.573, 21.437], [3.715, 0.175, 18.911], [0.442, 8.002, 18.131], [2.702, 7.817, 23.437], [7.291, 1.731, 17.075], [2.702, 4.318, 23.436], [5.145, 7.819, 23.394], [1.27, 0.818, 21.901], [7.88, 9.65, 17.551], [7.444, 3.424, 15.745], [1.27, 4.318, 21.898], [1.428, 1.344, 19.646], [2.701, 0.818, 23.441], [0.016, 5.373, 16.478], [9.107, 6.072, 23.001], [4.624, 8.829, 19.467], [4.694, 10.655, 15.886], [10.4, 4.32, 23.369], [4.537, 6.976, 12.128], [10.397, 0.823, 23.369], [5.145, 4.322, 23.394], [6.396, 7.976, 19.898], [5.103, 2.575, 21.437], [9.046, 1.438, 18.979], [4.038, 6.984, 19.029], [5.631, 5.703, 18.386], [5.354, 8.888, 17.65], [2.384, 2.567, 21.622], [8.721, 6.037, 19.644], [1.269, 7.819, 21.898], [9.106, 9.572, 23.001], [7.174, 2.682, 18.977], [7.629, 6.073, 21.622], [7.549, 6.406, 18.107], [6.454, 4.48, 19.87], [7.96, 7.823, 23.435], [6.514, 4.324, 21.919], [10.355, 9.573, 21.413], [5.199, 2.216, 18.564], [5.147, 6.266, 16.433], [1.578, 4.076, 19.799], [6.112, 2.542, 10.459], [10.178, 8.643, 12.894], [1.418, 4.659, 15.28], [7.718, 9.449, 12.41], [0.704, 2.496, 14.912], [4.16, 9.108, 13.673], [4.705, 1.201, 13.866], [6.577, 4.083, 17.439], [4.192, 3.194, 11.602], [3.715, 3.998, 15.999], [8.948, 0.559, 16.392], [8.621, 9.635, 14.843], [5.651, 0.444, 17.548], [8.869, 3.991, 19.544], [3.857, 8.282, 15.99], [2.582, 2.286, 17.489], [6.792, 0.633, 19.765], [2.112, 8.992, 17.262], [7.714, 7.594, 16.178], [2.947, 2.377, 14.482]]}, "notes_on_the_results": {"known_limit": "Where our DFT code holds a lanthanide's 4f shell in the core, it uses pslibrary's PAW files with an added f projector. That projector was set by agreement with VASP, so a repeat in VASP isn't wholly independent. "}, "run_times": ["melt and quench of 2 cells with the learned potential PET-MAD, 64 runs (164 atoms): 2,229 to 6,141 s each on 4 vCPUs (AMD EPYC, Intel Xeon).", "r²SCAN relaxation in our DFT code, 128 runs (164 atoms): 141 to 1,591 s each on 16 vCPUs (AMD EPYC, Intel Xeon).", "HSE06 single point in our DFT code, 4 runs (164 atoms): 401 to 1,098 s each on 16 vCPUs (AMD EPYC, Intel Xeon)."]}